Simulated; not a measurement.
{"formula": "FeGe(OH)6", "space_group": "P-1", "property": "the thermal expansion, the Grüneisen parameter, and the volume and bulk modulus when warm", "method": {"name": "quasi-harmonic phonons, starting from the crystal as relaxed in r²SCAN", "program": "The DFT code; the learned potential PET-OMat", "settings": {"functional": "PBEsol", "axes": false}, "run_in": "PBEsol", "by_quantity": ["bulk modulus: PBEsol, Reuss's bound at 300 K, on the crystal relaxed again in that", "Grüneisen parameter: PBEsol, quasi-harmonic to first order, at 300 K, on the crystal relaxed again in that", "heat capacity: PBEsol, quasi-harmonic to first order, at constant pressure, with the electrons' part, if any, at 300 K, on the crystal relaxed again in that", "linear thermal expansion: PBEsol, quasi-harmonic to first order, at 300 K, on the crystal relaxed again in that; a mean over directions", "mean linear thermal expansion: PBEsol, quasi-harmonic to first order, on the crystal relaxed again in that; a mean over directions"], "in_general": "Phonons at a few wavevectors are calculated with the crystal pulled and pushed, after relaxing it in the chosen functional. Grüneisen's relation gives the expansion, at the volume of 0 K. Further anharmonicity and magnetic disorder are left out. For 50 simple crystals at 300 K, PBEsol and r²SCAN were typically 5–10% off measurement, and one time in ten a quarter off (Adachi, 2009; Corruccini and Gniewek, 1961; others). The DFT code gives the forces and stresses. Our own scripts take the compliance and the phonons by finite differences, and sum over the modes. Learned potentials, on structures that they relaxed, usually guide the choice of wavevectors and swelling.", "caveats": ["Learned potentials only chose its wavevectors and screened its stability.", "Here the full approximation takes each frequency as a straight line in the strain. In our test on seven cubic crystals, a fifth to a third of its rise over the first-order value came from that simplification.", "This first-order formula was chosen here over the full quasi-harmonic one because it matched measured expansions better, and this crystal may have been among those compared.", "The real crystal is in P4₂/n, with its H disordered. This is an ordered model of it."]}, "caution": "Some of these results are doubtful; see the notes after them.", "values": {"mean_linear_thermal_expansion_at_300_K_by_PBEsol_in_10⁻⁶/K": 13.0, "mean_linear_thermal_expansion_from_300_to_1000_K_by_PBEsol_in_10⁻⁶/K": 17.0, "mean_Grüneisen_parameter_at_300_K_by_PBEsol": 1.22, "thermal_pressure_coefficient_at_300_K_by_PBEsol_in_MPa/K": 3.55, "Reuss_bulk_modulus_at_300_K_by_PBEsol_in_GPa": "88.2 (and 93.5 at 0 K without vibrations)", "heat_capacity_at_constant_pressure_at_300_K_by_PBEsol_in_J/(K·mol_of_atoms)": 13.1, "volume_at_300_K_with_vibrations_by_PBEsol_in_Å³_per_atom": "7.42 (and 7.33 without them)", "mean_linear_thermal_expansion_at_300_K_in_the_full_quasi-harmonic_approximation_by_PBEsol_in_10⁻⁶/K": 13.8, "share_of_the_positive_part_of_the_expansion_at_300_K_that_modes_with_a_negative_Grüneisen_parameter_cancel_by_PBEsol_in_%": 0}, "structure": {"cell": {"a": 7.435, "b": 7.523, "c": 7.543, "alpha": 90.16, "beta": 90.34, "gamma": 90.14}, "sites": [["Fe", "1a", 0, 0, 0], ["Fe", "1e", 0.5, 0.5, 0], ["Fe", "1f", 0.5, 0, 0.5], ["Fe", "1g", 0, 0.5, 0.5], ["Ge", "1b", 0, 0, 0.5], ["Ge", "1c", 0, 0.5, 0], ["Ge", "1d", 0.5, 0, 0], ["Ge", "1h", 0.5, 0.5, 0.5], ["O", "2i", 0.0566, 0.4268, 0.7677], ["O", "2i", 0.072, 0.0725, 0.7307], ["O", "2i", 0.0821, 0.7341, 0.939], ["O", "2i", 0.0853, 0.7666, 0.5516], ["O", "2i", 0.233, 0.0642, 0.4196], ["O", "2i", 0.2359, 0.4363, 0.0754], ["O", "2i", 0.2646, 0.0806, 0.0587], ["O", "2i", 0.267, 0.4226, 0.4302], ["O", "2i", 0.4142, 0.5538, 0.7324], ["O", "2i", 0.4193, 0.9428, 0.7654], ["O", "2i", 0.4306, 0.7688, 0.071], ["O", "2i", 0.4382, 0.7329, 0.4303], ["H", "2i", 0.0638, 0.2954, 0.7596], ["H", "2i", 0.0929, 0.7382, 0.8097], ["H", "2i", 0.1982, 0.0348, 0.7414], ["H", "2i", 0.21, 0.7615, 0.5097], ["H", "2i", 0.2384, 0.058, 0.2893], ["H", "2i", 0.24, 0.4401, 0.2066], ["H", "2i", 0.2606, 0.2123, 0.0564], ["H", "2i", 0.2624, 0.2921, 0.4376], ["H", "2i", 0.29, 0.5108, 0.7355], ["H", "2i", 0.3026, 0.7584, 0.0373], ["H", "2i", 0.4069, 0.8133, 0.7607], ["H", "2i", 0.435, 0.7373, 0.3002]], "relaxed_in": "r²SCAN", "starting_structure": "one from the Crystallography Open Database (Ross et al., American Mineralogist, 1988), to which we added H by geometry"}, "notes_on_the_results": {"notes": ["Thermal expansion, quasi-harmonic to first order, in the DFT code with PBEsol, after relaxing the crystal again in that method, to 7.33 Å³ per atom. Its largest moment there is 3.38 μB, where r²SCAN gave 3.48. The phonons are frozen waves at one special wavevector, in a supercell of 112 atoms, with the crystal pulled and pushed by up to 0.8%. The wavevectors were chosen by the learned potential PET-OMat, which gives 15.5 × 10⁻⁶/K for the mean coefficient, on a structure that the potential relaxed and DFT didn't. In our tests on smaller cells such a set typically missed a denser one's mean coefficient by 1%, and one time in ten by 4%.", "At 300 K the mean linear coefficient is 13.0 × 10⁻⁶/K. The mean coefficient is 4.3 at 100 K, 9.7 at 200 K, 15.1 at 400 K, 16.4 at 500 K, 17.8 at 700 K and 18.4 at 1000 K, and averages 17.0 from 300 to 1000 K. By 1300 K its mean length has changed by over 1.7%, beyond which this first-order theory isn't trusted. At face value, and if the crystal stays solid, it gives 18.4 at 1300 K. The modes and the stiffness are kept as at 0 K, so a real crystal's coefficient usually rises further when hot.", "At 300 K the coefficient is the mean Grüneisen parameter, 1.22, times the heat capacity, 2.91 J/(K cm³), over three times the bulk modulus, 91.0 GPa by Reuss's bound, all at the volume that zero-point motion gives at 0 K. The first two multiply to the thermal pressure coefficient, by which the pressure rises at fixed volume: 3.55 MPa/K. The full quasi-harmonic approximation, which lets the crystal soften as it swells, gives 13.8 × 10⁻⁶/K, which is no surer. Here the full approximation takes each frequency as a straight line in the strain. In our test on seven cubic crystals, a fifth to a third of its rise over the first-order value came from that simplification.", "The lowest third of the modes, at 230 cm⁻¹ on average and with 60% of their kinetic energy on O, have a Grüneisen parameter of 1.22, and add 7.5 × 10⁻⁶/K to the mean coefficient. For the middle third (578 cm⁻¹ on average, 31% on H, which may mix unlike modes) those are 1.34 and 5.2, and for the highest (1947 cm⁻¹, 95% on H) 0.79 and 0.4. In our test, a finer set of wavevectors typically moved such a parameter by under 0.1, but by up to 0.4, and a frequency by up to 6%. Modes with a negative Grüneisen parameter cancel under 1% of what the rest adds.", "Zero-point motion changes the static crystal's volume by +0.53%, and warming to 300 K by a further +0.61%, which makes 7.42 Å³ per atom. That takes the bulk modulus from the static crystal's 93.5 GPa to 88.2. The heat capacity at 300 K is 12.9 J/(K·mol of atoms) at constant volume, and 13.1 at constant pressure. Of each, 0.2 is the electrons'.", "The calculated modes' frequencies follow, in cm⁻¹ at the volume of 0 K, with each one's Grüneisen parameter under an even pressure in brackets. At q = (1/2, 0, 1/2): 99 (0.48), 100 (0.61), 104 (0.75), 104 (0.88), 117 (1.91), 118 (1.95), 126 (1.51), 130 (1.38), 142 (1.24), 146 (1.34), 152 (1.08), 154 (0.90), 159 (1.53), 162 (1.71), 164 (1.84), 167 (1.48), 169 (1.69), 172 (1.46), 173 (1.02), 175 (1.16), 188 (1.22), 194 (1.17), 195 (1.28), 198 (1.40), 204 (1.47), 207 (1.07), 218 (1.18), 223 (1.02), 225 (1.90), 229 (1.22), 239 (1.20), 242 (0.73), 255 (1.04), 256 (0.99), 266 (0.66), 270 (0.95), 272 (1.57), 275 (1.25), 277 (1.01), 291 (1.18), 291 (1.02), 296 (1.11), 298 (1.07), 301 (0.86), 306 (1.25), 307 (1.21), 325 (1.05), 328 (0.91), 331 (1.29), 343 (1.53), 355 (1.16), 356 (1.27), 360 (0.95), 371 (1.14), 380 (1.34), 382 (1.37), 383 (1.24), 386 (1.29), 393 (1.08), 393 (1.15), 407 (1.33), 408 (1.46), 409 (1.32), 414 (1.34), 416 (1.51), 419 (1.41), 424 (1.52), 425 (1.54), 429 (1.56), 434 (1.42), 435 (1.52), 437 (1.33), 441 (1.47), 442 (1.40), 448 (1.49), 451 (1.40), 460 (1.38), 469 (1.59), 470 (1.54), 483 (1.43), 486 (1.33), 487 (1.09), 493 (1.34), 498 (1.32), 506 (1.33), 509 (1.28), 517 (1.38), 519 (1.34), 525 (1.18), 529 (1.28), 533 (1.32), 535 (1.18), 540 (1.17), 545 (1.25), 547 (1.35), 562 (1.29), 755 (1.32), 766 (1.27), 769 (1.51), 785 (1.34), 799 (1.11), 803 (1.11), 2 × 816 (1.16), 858 (1.42), 871 (1.37), 903 (1.12), 906 (1.12), 974 (1.34), 981 (1.28), 987 (1.33), 991 (1.33), 996 (1.27), 999 (1.31), 1028 (1.14), 1031 (1.14), 1062 (1.02), 1062 (0.99), 1127 (0.63), 1127 (0.65), 1131 (0.69), 1132 (0.68), 1136 (0.63), 1144 (0.65), 1161 (0.63), 1165 (0.64), 1168 (0.55), 1171 (0.57), 1184 (0.56), 1187 (0.56), 1191 (0.53), 1193 (0.53), 2 × 1204 (0.60), 1211 (0.60), 1215 (0.69), 1221 (0.62), 1223 (0.71), 2 × 1226 (0.62), 1233 (0.65), 1238 (0.62), 1259 (1.17), 1263 (1.14), 2732 (−1.52), 2733 (−1.52), 2823 (−1.32), 2827 (−1.31), 2867 (−1.14), 2876 (−1.12), 2894 (−1.08), 2901 (−1.05), 2929 (−1.07), 2940 (−1.02), 2981 (−0.87), 2984 (−0.85), 3005 (−0.83), 3010 (−0.84), 3019 (−0.80), 3028 (−0.79), 3096 (−0.67), 3099 (−0.66), 3132 (−0.64), 3142 (−0.63), 3218 (−0.58), 3220 (−0.58), 3227 (−0.61), 3230 (−0.59). Here q is in the reciprocal axes of the conventional cell.", "In DFT the crystal is stable at the wavevectors that were calculated, near the volume that zero-point motion gives it, and hasn't been tested elsewhere. The electrons are smeared by 0.25 eV, which can hide an instability that comes from states near the Fermi level. The crystal is stable throughout the zone in the learned potential PET-OMat, on a structure that the potential relaxed and DFT didn't. Left out are defects, melting and other changes of phase, and any anharmonicity beyond the modes' shift with strain. The spins keep their order at 0 K, so what its loss does to the volume, which makes Invar and other magnets shrink, is left out too."], "on_the_method": {"caveats": ["The wavevectors were chosen by the learned potential PET-OMat, which gives 15.5 × 10⁻⁶/K for the mean coefficient, on a structure that the potential relaxed and DFT didn't. In our tests on smaller cells such a set typically missed a denser one's mean coefficient by 1%, and one time in ten by 4%.", "For the middle third (578 cm⁻¹ on average, 31% on H, which may mix unlike modes) those are 1.34 and 5.2, and for the highest (1947 cm⁻¹, 95% on H) 0.79 and 0.4. In our test, a finer set of wavevectors typically moved such a parameter by under 0.1, but by up to 0.4, and a frequency by up to 6%."]}}, "run_times": {"this_calculation": ["PBEsol single point, 331 runs (spin-polarised): from 24 s (56 atoms, 3×3×3 k-mesh) to 10 min (112 atoms, 40 k-points) on 16 vCPUs, summing to 15 h.", "PBEsol relaxation (56 atoms, 48 k-points, spin-polarised, 9 steps): 3.0 min on 16 vCPUs (Intel Xeon).", "The learned potential PET-OMat, relaxation, and quasi-harmonic phonons in supercells (56-atom unit cell): 5.9 min on 16 vCPUs (AMD EPYC).", "Together these used 239 vCPU-hours."]}}